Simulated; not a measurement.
{"formula": "KMnO4", "space_group": "Pnma", "property": "band gap under pressure", "method": {"name": "r²SCAN, from cells of slightly less and more volume with the shape and atoms relaxed, at 0 K", "program": "dft", "known_error": "In our tests of r²SCAN on nine mostly stiff crystals without moments, the gap's dE/d ln V was on average 1.0 eV from the measured one and its dE/dP 7 meV per GPa, though a soft crystal's error per GPa can be many times that."}, "notes": ["The remaining notes are on the crystal's structure and ground state.", "The gap in r²SCAN is typically 20 to 30% too narrow, by our tests."], "caution": "Some of these results are doubtful; see the notes after them.", "values": {"gap_slope_with_pressure_meV_per_GPa": -41.7, "gap_slope_with_log_volume_eV": 0.86, "least_direct_gap_slope_with_log_volume_eV": 0.92, "hydrostatic_bulk_modulus_GPa": 20.7}, "structure": {"cell": {"a": 9.037, "b": 5.649, "c": 7.361}, "sites": [["K", "4c", 0.1816, 0.25, 0.1572], ["Mn", "4c", 0.0628, 0.25, 0.6923], ["O", "4c", 0.1877, 0.25, 0.5397], ["O", "4c", 0.403, 0.25, 0.8981], ["O", "8d", 0.0811, 0.0194, 0.8163]], "relaxed_in": "r²SCAN", "starting_structure": "a calculated one from the Materials Project"}, "ground_state": {"method": "r²SCAN", "program": "dft", "energy_above_hull_meV_per_atom": 25, "band_gap_eV": 2.26, "magnetic_order": "none"}, "notes_on_the_results": {"notes": ["With 2% less and more volume (steps of 0.02 in ln V), and the shape and atoms relaxed, the pressure changes by +0.44 and −0.39 GPa, which is a bulk modulus of 20.7 GPa. Each 1% of volume changes a by 0.23%, b by 0.46% and c by 0.31%.", "The r²SCAN gap changes by −18 meV when squeezed and by +17 meV when stretched, so dE/d ln V is 0.86 eV and dE/dP is −41.7 meV per GPa.", "The least direct gap changes by −19 meV when squeezed and by +18 meV when stretched, so its dE/d ln V is 0.92 eV and its dE/dP is −44.6 meV per GPa.", "A slope of under 1 eV in the volume is within the method's error, so even its sign is unsure.", "The remaining notes are on the crystal's structure and ground state.", "The crystal's relaxation moved far from the starting structure."]}, "run_times": {"this_property": ["r²SCAN relaxation in a fixed cell, 8 runs (24 atoms, 96 k-points): from 13 s (2 steps) to 41 s (7 steps) on 16 vCPUs (AMD EPYC), summing to 2.6 min.", "r²SCAN single point with band energies, 3 runs (24 atoms, 24 k-points, bands at 30 k-points): 8 to 10 s each on 16 vCPUs (AMD EPYC), summing to 27 s.", "Together these used 49 vCPU-minutes."]}}